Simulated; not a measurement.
{"formula": "La5Zn4Ga", "space_group": "P4/mmm", "property": "plasma frequency and Fermi velocity", "method": {"name": "r²SCAN", "program": "The DFT code and BoltzTraP2 26.3.1", "known_error": "In our tests on 28 metals, its plasma frequencies missed the measured ones by 13% in the median and were mostly too high, most of all in the magnets Fe and FeSn, at 1.7 and 2.6 times the measured."}, "notes": ["BoltzTraP2 interpolated the bands from 1296 irreducible k-points. The sums over the Fermi surface are at 300 K, without spin–orbit coupling. The plasma frequency is Drude's, unscreened. All electrons are taken to have one mean free path λ, which isn't calculated. Correlations that make electrons heavier are left out.", "These are the figures of the magnetic order that is given, and can change much with that order."], "caution": "The crystal's structure or ground state is in some doubt; see the notes after the results.", "values": {"plasma_frequency_eV": 3.63, "rms_fermi_velocity_1e5_m_per_s": 3.77, "resistivity_times_mean_free_path_1e-16_ohm_m2": 16.9, "lowest_plasma_frequency_eV": 2.99, "highest_plasma_frequency_eV": 3.91, "resistivity_times_mean_free_path_along_best_axis_1e-16_ohm_m2": 14.4, "resistivity_times_mean_free_path_along_worst_axis_1e-16_ohm_m2": 25.5, "spin_polarisation_of_current_percent": -6}, "structure": {"cell": {"a": 3.751, "c": 18.878}, "sites": [["La", "1a", 0, 0, 0], ["La", "2g", 0, 0, 0.199], ["La", "2g", 0, 0, 0.3999], ["Zn", "2h", 0.5, 0.5, 0.1003], ["Zn", "2h", 0.5, 0.5, 0.2976], ["Ga", "1d", 0.5, 0.5, 0.5]], "relaxed_in": "r²SCAN", "starting_structure": "a calculated one from the Alexandria database"}, "ground_state": {"method": "r²SCAN", "program": "dft", "energy_above_hull_meV_per_atom": 19, "magnetic_order": "ferromagnetic", "kind_of_order_is_decided_in_this_method": false}, "notes_on_the_results": {"notes": ["The plasma frequency is 3.91 eV in the ab plane and 2.99 along c, with a root mean square of 3.63.", "The resistivity times λ is 14.4 × 10⁻¹⁶ Ω m² in the ab plane and 25.5 along c, with a harmonic mean of 16.9.", "The mean plasma frequency is 2.49 eV for the majority spin and 2.65 eV for the minority spin, which add in squares. In these sums the two spins have 0.51 and 0.43 states per eV and atom, with root-mean-square velocities of 3.52 and 4.05 × 10⁵ m/s. With one relaxation time, the current's spin polarisation is 6%, in favour of the minority spin.", "The remaining notes are on the crystal's structure and ground state.", "The magnetic order is undecided, since the lowest states are too close to rank with confidence. DFT often gives a metal weak moments that the real one lacks, so this one's may not be real."]}, "run_times": {"this_property": ["r²SCAN single point with band energies, 10 runs (10 atoms, 507 k-points, spin-polarised): from 32 s (bands at 44 k-points) to 65 s (bands at 648 k-points) on 16 vCPUs, summing to 8.3 min.", "BoltzTraP2, band interpolation and Boltzmann transport, 5 runs (10 atoms, 22 bands): from 6 s (44 irreducible k-points) to 20 s (1,296 irreducible k-points) on 4 vCPUs (AMD EPYC), summing to 56 s.", "Together these used 2.3 vCPU-hours."]}}